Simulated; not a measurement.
{"title": "The residual resistivity of NbSi2 (C40) with vacancies on sites of Si, 3.2 for each 100 of all its sites, which is 5% of its Si sites", "composition, at.%": {"Nb": 34.4, "Si": 65.6}, "the perfect crystal": "NbSi2 (C40), P6_222 (180)", "series": ["The residual resistivity of NbSi2 (C40) with vacancies on sites of Si", "The residual resistivity of NbSi2 (C40) with defects, about 3 for each 100 of all the crystal's sites", "The residual resistivity of silicides with vacancies on sites of Si, about 3 for each 100 of all the crystal's sites"], "method": "The Kubo–Greenwood formula, summed by our own script on the levels and velocities of plane-wave PAW DFT in VASP 6.6.1, in r²SCAN, PBEsol and LDA, all on structures that PBEsol relaxed at 400 eV on 2×2×2 k-points. Each method has one self-consistent run on each cell, on 8 other inequivalent k-points, at 400 eV, with a Gaussian smearing of 0.1 eV and the PBE PAW datasets Si and Nb_pv. The runs have no spin, and no moments were tried. A periodic cell conducts perfectly by itself, so each one's conductivity, as a mean over directions, was summed with an added scattering rate η of 0.1 to 0.5 eV (a Lorentzian's half width), and fitted to 1/(ρ + aη) + cη. The result is the cells' mean ρ, and the extrapolation is our own. The atoms are at rest, so it leaves out phonons, as well as grain boundaries, surfaces, spin–orbit coupling and localisation beyond the cell.", "structures found by": "Three supercells of different shapes each had 63 Nb and 126 Si sites. In each, 6 random Si atoms were taken out. Each cell was shaken and relaxed on the learned potential PET-MAD, and PBEsol then relaxed its atoms and its cell. The disorder is frozen in, and wasn't annealed. We didn't calculate whether the crystal would hold so much, or would hold it in this form, so a real film may instead have other defects, clusters or a second phase.", "our tests": "We compared about 680 of our results with about 3 defects for each 100 sites, in PBEsol, with the dilute limit by another method and program, which they needn't match exactly. In hosts with ample carriers, about 530 defects with no spin gave a median of 0.99 times that limit, with four fifths between 0.78 and 1.22 times, and all between 0.3 and 2.5. Another 70 weak scatterers, whose limit is under 5 µΩ·cm, gave 0.8 to 2.3 times, and 34 that were run with spin 0.2 to 1.9. In semimetals and other hosts with few carriers, 46 gave 0.1 to 3.3 times. That leaves out the cases that we call unresolved and ten whose guests lay in another place, and no larger amount was compared. The functionals share these errors, so their spread is no bound on them.", "lab check": "This method narrowly passed its lab check on crystals. r²SCAN (or PBEsol, for three with moments) was off by a factor of 1.32 on average, where our limit for passing is 1.35, against the measured residual resistivities of 21 crystals with 2 to 26% of vacancies or solutes. It gave 0.6 to 1.3 times the measured value, but 3.5 times for one nitride whose perfect crystal is unstable. It put in the right order all ten pairs that differ only in amount, and whose measured values differ by over 20%. None had interstitials or exchanged atoms, and none was of NiAl, TiN, Ru, Mo, Rh or Ir.", "results": {"r²SCAN": {"the residual resistivity, in µΩ·cm": 129, "the same from each cell alone, µΩ·cm": [120, 145, 120], "the same from η of 0.2 to 0.6 eV, µΩ·cm": 137, "the same for the perfect crystal, which should give zero, µΩ·cm": 6.4, "states at the Fermi level, per eV and atom": 0.33, "the perfect crystal's states there": 0.37}, "PBEsol": {"the residual resistivity, in µΩ·cm": 129, "the same from each cell alone, µΩ·cm": [121, 144, 120], "the same from η of 0.2 to 0.6 eV, µΩ·cm": 137, "the same for the perfect crystal, which should give zero, µΩ·cm": 7.4, "states at the Fermi level, per eV and atom": 0.36, "the perfect crystal's states there": 0.4}, "LDA": {"the residual resistivity, in µΩ·cm": 128, "the same from each cell alone, µΩ·cm": [121, 144, 120], "the same from η of 0.2 to 0.6 eV, µΩ·cm": 137, "the same for the perfect crystal, which should give zero, µΩ·cm": 7.4, "states at the Fermi level, per eV and atom": 0.36, "the perfect crystal's states there": 0.4}}, "the methods' range, as % of their mean": 1, "the resistivity over the number of defects for each 100 of all the sites, µΩ·cm": {"r²SCAN": 41, "PBEsol": 41, "LDA": 40}, "each element's rough share of the states at the Fermi level within the atoms' spheres, in r²SCAN, %": {"Nb": 85, "Si": 15}, "the relaxed cells, in PBEsol": {"density, g/cm³": 5.63, "the perfect crystal's density, g/cm³": 5.71, "swelling over the perfect crystal with as many sites, % by volume (unsure by 0.5 points or more)": -0.3, "the largest principal strain of any cell against the perfect crystal, at equal volumes, % (unsure by up to 2 points)": 0.1, "rms move of the atoms from their sites, Å": 0.04, "shortest and typical distance from an atom of the first element to the nearest of the second, Å": {"Nb–Nb": [3.16, 3.22], "Nb–Si": [2.56, 2.6], "Si–Si": [2.48, 2.56]}}, "the first cell": {"vectors, Å": [[-11.925, 4.131, -0.001], [2.383, 4.128, -13.155], [-7.155, -12.391, -6.581]], "atoms, Å": [["Si", -9.57, -1.31, -16.45], ["Si", -13.14, -0.66, -14.28], ["Si", -13.06, -4.76, -5.51], ["Si", -12.03, -2.73, -16.42], ["Si", -8.3, -3.46, -14.23], ["Si", -13.18, -7.59, -5.47], ["Si", -7.15, -5.4, -9.86], ["Si", -10.78, -4.8, -7.66], ["Si", -8.28, -4.77, -12.01], ["Si", -9.54, -6.94, -9.87], ["Si", -5.91, -7.61, -7.67], ["Si", -8.39, -7.6, -12.06], ["Si", -4.69, -1.38, -16.43], ["Si", -8.39, -0.67, -14.23], ["Si", -8.29, -4.77, -5.5], ["Si", -7.13, -2.82, -16.44], ["Si", -3.55, -3.47, -14.27], ["Si", -8.4, -7.6, -5.49], ["Si", -13.15, -0.63, -7.65], ["Si", -10.65, -0.69, -12.01], ["Si", -11.85, -2.74, -9.89], ["Si", -8.3, -3.39, -7.74], ["Si", -10.77, -3.45, -12.04], ["Si", -9.56, -1.31, -3.3], ["Si", -10.8, 3.47, -14.27], ["Si", -10.77, -0.64, -5.51], ["Si", -11.94, -2.83, -3.28], ["Si", -5.91, 0.65, -14.24], ["Si", -10.76, -3.45, -5.49], ["Si", -14.29, -1.32, -9.85], ["Si", -6.02, -4.76, -7.7], ["Si", -3.54, -4.78, -12.08], ["Si", -4.77, -6.93, -9.87], ["Si", -13.06, -3.45, -7.71], ["Si", -15.55, -3.46, -12.08], ["Si", -14.37, -1.36, -3.36], ["Si", -3.59, -0.69, -14.28], ["Si", -3.56, -4.81, -5.47], ["Si", -10.69, 0.63, -14.22], ["Si", -15.53, -3.48, -5.47], ["Si", -4.85, -1.39, -9.88], ["Si", -8.37, -0.71, -7.7], ["Si", -5.94, -0.69, -12.03], ["Si", -3.49, -3.49, -7.63], ["Si", -6.05, -3.44, -11.99], ["Si", -4.76, -1.32, -3.28], ["Si", -6.01, 3.46, -14.25], ["Si", -5.93, -0.67, -5.48], ["Si", -7.17, -2.83, -3.28], ["Si", -1.13, 0.67, -14.28], ["Si", -6.03, -3.46, -5.48], ["Si", -7.16, 2.81, -9.87], ["Si", -10.74, 3.46, -7.67], ["Si", -8.3, 3.47, -12.06], ["Si", -9.55, 1.3, -9.86], ["Si", -5.91, 0.66, -7.65], ["Si", -8.41, 0.64, -12.01], ["Si", -7.21, 2.81, -3.34], ["Si", -10.78, 3.47, -1.11], ["Si", -9.52, 1.36, -3.32], ["Si", -5.92, 0.66, -1.09], ["Si", -8.38, 0.73, -5.5], ["Si", -11.92, 2.8, -9.86], ["Si", -3.64, -0.67, -7.69], ["Si", -1.16, -0.68, -12.08], ["Si", -2.38, -2.83, -9.88], ["Si", -10.7, 0.63, -7.7], ["Si", -13.16, 0.64, -12.1], ["Si", -11.94, 2.76, -3.31], ["Si", -3.62, -0.66, -1.09], ["Si", -1.16, -0.77, -5.47], ["Si", -2.34, -2.82, -3.33], ["Si", -8.31, 4.79, -14.27], ["Si", -2.38, 2.8, -9.86], ["Si", -6.05, 3.48, -7.63], ["Si", -3.53, 3.46, -12.05], ["Si", -4.77, 1.3, -9.85], ["Si", -1.13, 0.63, -7.66], ["Si", -3.63, 0.64, -12.06], ["Si", -9.53, -9.59, -9.87], ["Si", -13.18, -8.94, -7.7], ["Si", -10.69, -8.92, -12.06], ["Si", -4.78, 1.33, -3.28], ["Si", -1.14, 0.67, -1.1], ["Si", -3.63, 0.65, -5.48], ["Si", -11.92, -5.43, -16.44], ["Si", -15.56, -4.8, -14.27], ["Si", -13.06, -4.79, -18.64], ["Si", -7.18, 5.45, -9.84], ["Si", -10.69, -7.6, -14.25], ["Si", -6.02, 4.79, -12.05], ["Si", -11.93, -5.43, -9.87], ["Si", -15.55, -4.77, -7.67], ["Si", -13.07, -4.79, -12.07], ["Si", -14.32, -6.97, -9.91], ["Si", -10.69, -7.59, -7.67], ["Si", -13.22, -7.63, -12.06], ["Si", -9.55, 6.95, -9.87], ["Si", -8.39, -8.92, -14.25], ["Si", 1.25, 3.48, -12.05], ["Si", 0.0, 1.31, -9.87], ["Si", -8.32, 4.75, -7.63], ["Si", -10.78, 4.79, -12.06], ["Si", -16.7, -5.44, -9.87], ["Si", -8.39, -8.91, -7.68], ["Si", -5.92, -8.93, -12.07], ["Si", -7.14, -11.09, -9.9], ["Si", -15.47, -7.59, -7.67], ["Si", -10.68, 4.73, -5.51], ["Si", -6.01, -4.76, -14.21], ["Si", -5.93, -8.9, -5.47], ["Si", -4.67, -6.87, -16.48], ["Si", -13.1, -3.44, -14.28], ["Si", -15.52, -3.44, -18.63], ["Si", -7.13, -5.44, -16.43], ["Si", -10.79, -4.78, -14.24], ["Si", -8.31, -4.79, -18.63], ["Si", -9.54, -6.93, -16.44], ["Si", -5.9, -7.59, -14.28], ["Si", -1.25, 4.79, -12.05], ["Nb", -15.5, -6.18, -5.5], ["Nb", -10.72, -2.07, -14.25], ["Nb", -9.55, -4.12, -16.44], ["Nb", -10.73, -6.2, -12.05], ["Nb", -8.35, -6.2, -7.68], ["Nb", -7.16, -8.25, -9.87], ["Nb", -10.73, -6.2, -5.47], ["Nb", -5.97, -2.06, -14.24], ["Nb", -4.8, -4.13, -16.44], ["Nb", -13.13, -2.07, -12.07], ["Nb", -10.71, -2.08, -7.69], ["Nb", -9.59, -4.19, -9.85], ["Nb", -13.09, -2.09, -5.5], ["Nb", -8.35, 2.06, -14.25], ["Nb", -7.15, -0.01, -16.44], ["Nb", -5.95, -6.2, -12.06], ["Nb", -3.59, -6.21, -7.67], ["Nb", -14.31, -4.14, -9.88], ["Nb", -5.97, -6.19, -5.51], ["Nb", -13.1, 2.05, -14.28], ["Nb", -11.9, 0.01, -16.45], ["Nb", -8.36, -2.06, -12.07], ["Nb", -5.95, -2.07, -7.66], ["Nb", -4.73, -4.14, -9.86], ["Nb", -8.36, -2.06, -5.46], ["Nb", -3.57, 2.06, -14.25], ["Nb", -4.78, -4.07, -3.3], ["Nb", -10.75, 2.07, -12.06], ["Nb", -8.33, 2.06, -7.7], ["Nb", -7.12, 0.07, -9.84], ["Nb", -10.74, 2.04, -5.5], ["Nb", -8.35, 2.06, -1.09], ["Nb", -7.16, 0.0, -3.28], ["Nb", -3.57, -2.07, -12.07], ["Nb", -13.11, 2.06, -7.69], ["Nb", -11.95, 0.0, -9.89], ["Nb", -3.61, -2.04, -5.48], ["Nb", 1.19, 2.07, -14.24], ["Nb", -11.94, -0.02, -3.29], ["Nb", -5.97, 2.06, -12.05], ["Nb", -3.57, 2.07, -7.67], ["Nb", -2.38, -0.01, -9.87], ["Nb", -5.94, 2.04, -5.47], ["Nb", -10.74, -10.32, -7.67], ["Nb", -2.38, 0.01, -3.28], ["Nb", -8.35, 6.2, -12.06], ["Nb", -13.12, -6.19, -14.26], ["Nb", -4.77, 4.13, -9.85], ["Nb", -15.52, -6.16, -12.07], ["Nb", -13.13, -6.2, -7.68], ["Nb", -11.92, -8.26, -9.87], ["Nb", -1.2, 2.06, -12.06], ["Nb", 1.18, 2.07, -7.68], ["Nb", -9.55, 4.13, -9.88], ["Nb", -1.19, 2.05, -5.48], ["Nb", -17.89, -6.2, -7.68], ["Nb", -9.54, 4.14, -3.27], ["Nb", -5.98, -6.2, -18.65], ["Nb", -3.59, -6.18, -14.26], ["Nb", -14.31, -4.19, -16.45], ["Nb", -10.73, -6.2, -18.64], ["Nb", -8.35, -6.19, -14.24], ["Nb", -7.15, -8.26, -16.45]]}, "run_times": ["relaxations with the learned potential PET-MAD, and not DFT, 4 runs (183 to 189 atoms): 19 to 30 s each on 4 vCPUs (AMD EPYC, Intel Xeon).", "PBEsol relaxation, in VASP, 4 runs (183 to 189 atoms): 319 to 2,066 s each on 32 vCPUs (AMD EPYC, Intel Xeon).", "r²SCAN single point with optical matrix elements, in VASP, 6 runs (183 to 189 atoms): 1,211 to 2,525 s each on 32 vCPUs (AMD EPYC, Intel Xeon).", "PBEsol single point with optical matrix elements, in VASP, 6 runs (183 to 189 atoms): 1,064 to 3,201 s each on 32 vCPUs (AMD EPYC).", "LDA single point with optical matrix elements, in VASP, 6 runs (183 to 189 atoms): 868 to 1,869 s each on 32 vCPUs (AMD EPYC, Intel Xeon)."]}